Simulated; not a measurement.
{"formula": "BaWF7", "space_group": "P2_1/m", "property": "lattice thermal conductivity", "of": {"temperature_K": 300}, "method": {"name": "harmonic phonons by finite displacements in r²SCAN+U", "program": "Our DFT code for the forces and phonopy 4.13 for the interpolation, with our own scripts for the force constants and sums", "known_error": "In our tests of r²SCAN, 11 of 136 crystals with a measured structure had an imaginary mode, and in 7 crystals whose lowest mode was at 20i to 73i cm⁻¹, VASP's lay within 9 cm⁻¹ of it."}, "notes": ["Wavevectors q are in the reciprocal axes of the conventional cell.", "The values leave out spin–orbit coupling.", "The remaining notes are on the crystal's structure and ground state.", "The gap in r²SCAN+U may be too narrow, but a U on Mo or W can also open a gap in a crystal that is really a metal.", "The magnetic orders were compared without spin–orbit coupling, which is strong on W, and can change which is lowest.", "r²SCAN+U can choose the wrong magnetic order, or give one to a crystal that really has none.", "A U can give moments to a compound with one d electron that really has none, as it does the metal SrVO₃, and VO₂, whose ions really pair."], "caution": "Some of these results are doubtful; see the notes after them.", "values": {"conductivity_W_per_m_K": null}, "structure": {"cell": {"a": 5.029, "b": 7.491, "c": 6.912, "beta": 94.13}, "sites": [["Ba", "2e", 0.0339, 0.25, 0.2986], ["W", "2e", 0.4561, 0.25, 0.7751], ["F", "2e", 0.1499, 0.25, 0.9326], ["F", "2e", 0.5799, 0.25, 0.5104], ["F", "2e", 0.6128, 0.25, 0.0441], ["F", "4f", 0.2013, 0.0799, 0.6434], ["F", "4f", 0.321, 0.5421, 0.2064]], "relaxed_in": "r²SCAN+U (U = 3 eV on W)", "starting_structure": "a guess, made by putting other elements into another crystal's structure, and relaxing or resizing it with learned potentials"}, "ground_state": {"method": "r²SCAN+U", "program": "our DFT code", "energy_above_hull_meV_per_atom": 0, "magnetic_order": "ferromagnetic", "kind_of_order_is_decided_in_this_method": false}, "notes_on_the_results": {"notes": ["No conductivity was calculated, since the Boltzmann equation needs every phonon to be real.", "There are imaginary modes at 8 of the 8 wavevectors that were calculated. The lowest calculated mode is 85i cm⁻¹ at q = (1/2, 0, 1/2). It has 97% of its kinetic energy on F. F moves furthest. So the crystal would distort at 0 K, unless zero-point motion prevents it. Heat can make such a structure stable, which harmonic phonons can't show.", "The remaining notes are on the crystal's structure and ground state.", "Learned potentials relaxed some other structures of this formula and put them higher, and DFT didn't calculate them, so one may still be lower.", "The magnetic order is undecided, since the lowest states are too close to rank with confidence.", "The gap depends on the order: in r²SCAN+U and on the same k-points, another state, with opposed spins and no net moment, has a gap that is 0.07 eV wider."]}, "run_times": {"this_property": ["Our DFT code, r²SCAN+U single point, 137 runs (spin-polarised): from 16 s (18 atoms, 96 k-points) to 92 s (36 atoms, 48 k-points) on 16 vCPUs (AMD EPYC), summing to 2.1 h.", "Our DFT code, PBEsol+U single point, 4 runs (18 atoms, spin-polarised): from 8 s to 13 s (both of those: 45 k-points) on 4 vCPUs (AMD EPYC), summing to 40 s.", "Our DFT code, PBEsol+U single point (18 atoms, 160 k-points, spin-polarised): 16 s on 16 vCPUs (AMD EPYC).", "Our DFT code, PBEsol+U search for the lowest filling of the orbitals, 2 runs (18 atoms, 12 k-points, spin-polarised, light settings): 6 to 66 s each on 4 vCPUs (AMD EPYC).", "Our DFT code, PBEsol+U relaxation (18 atoms, 45 k-points, spin-polarised, 7 steps): 14 s on 16 vCPUs (AMD EPYC).", "Our DFT code, PBEsol+U single point with band energies, 3 runs (18 atoms, 160 k-points, spin-polarised): from 13 s (bands at 9 k-points) to 25 s (bands at 89 k-points) on 16 vCPUs (AMD EPYC), summing to 53 s.", "Our DFT code, PBEsol+U DFPT permittivity and Born charges with their ground state (18 atoms, 60 k-points, spin-polarised): 2.6 min on 16 vCPUs (AMD EPYC).", "phonopy, phonon spectrum and thermal properties from given force constants (18 atoms): 14 s on 4 vCPUs (Intel Xeon).", "phonopy, phonon density of states from given force constants (18 atoms): 4 s on 4 vCPUs (Intel Xeon).", "Together these used 35 vCPU-hours."]}}